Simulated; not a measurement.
{"step": "SiH4* → SiH3* + H*", "covered_by": "N(CH3)2*, 6 in the cell, or 3.9 a nm²", "face": "TaSi₂(10-12)", "about": "Part of a network of reactions for the thermal atomic layer deposition of TaSi2 on itself. The slab was cut from the crystal at rev-vdW-DF2's lattice (a = 4.800, c = 6.586 Å), and is 7.6 Å thick, with its lowest 52% of atoms held and Si outermost. In rev-vdW-DF2 it had the lowest surface energy of 24 endings of 6 low-index faces that aren't polar, each in its smallest cell, at chemical potentials midway between those of the film's equilibria with its two neighbouring solids. In rev-vdW-DF2's tests of this slab with Cl, CO and an adatom, a finer k-mesh than the energies' moved an energy of adsorption by up to 0.009 eV (0.6%), a wider cell (where the site was the same) by 0.01 eV (0.7%), and more held layers by 0.06 eV (3.8%), where the percentages are of those energies' mean size.", "method": "Plane-wave PAW DFT in our DFT code. rev-vdW-DF2 made the structures and vibrations, from starts that learned potentials proposed, and r²SCAN+rVV10, optB88-vdW and RPBE are single points on those structures. optB88-vdW is close kin to rev-vdW-DF2, so their agreement shows little. RPBE has no dispersion, so it binds large fragments too weakly, to the slab and to each other. A star marks what is adsorbed. Energies are electronic, with no zero-point energy unless they say so. PET-MAD ran with D3 dispersion. The slab is Ta27Si60, with its lowest 45 atoms held, in a cell of 1.53 nm² by 25 Å, with a dipole correction. Its k-mesh is 2×2 shifted for structures and 3×3 shifted for energies, which are extrapolated from a Gaussian smearing of 0.2 eV. Each energy had a search for lower electronic states. rev-vdW-DF2's also tested for a magnet, and the other methods have spin only where it found one. In a bond or a structure the slab's atoms are marked (s) and the layer's (l), and z is from the slab's highest atom under the layer alone. Atoms count as bonded within 1.22 times the sum of their covalent radii plus 0.1 Å, and hollows of different stacking aren't told apart. Wavenumbers are with the slab held still, so by the reduced mass the stretch of a bond to one of its atoms is too low, by up to about half where that atom is much the lighter. The layer is held still too, so the stretch of a heavy atom's bond to one of its light atoms can be several times too low. The layer's copies are spectators, and whatever the equation names is added to them. Every structure has that same count, which stay whole on the slab but are arranged anew, and its energy is taken against the layer alone, as its own search arranged it, which needn't be the lowest way. What is added can squeeze the spectators into the rest of a small cell, which can cost more than on a wide face at this coverage. Only a metal atom that is added, bare or in a complex, may bond to spectators, and not if one of its ligands is their like. Any other bond to one counts as another species, and so as another step. Whether such a layer would form, or last at a process's temperature, isn't tested here. Each reactant and product is at its lowest found, in a cell of its own with the whole layer. But SiH4* was sought by landing the free molecule, so a lower form may lie behind a barrier. A path may pass through such a form, and the values still count from the given one.", "the_layer_alone_in_rev-vdW-DF2": {"copies_by_their_bonds": {"N to 1 Si and 1 Ta": 3, "N to 1 Si": 3}}, "search": "The learned potential PET-MAD began 18 scans and 40 guesses with the bonds half made, tried tops in 64 further arrangements of the spectators, and refined the lowest. DFT tried 3 of its lowest paths, and a lower one may exist. Moves between sites, of the spectators too, are taken to be faster than the step.", "known_errors": ["Against 15 barriers of small molecules on Ru, Rh, Ir and NiAl, derived from measurements (three are those of functionals that match molecular beams, one of them RPBE), the mean absolute error was 0.41 eV (46% of the mean size) in rev-vdW-DF2, 0.50 (55%) in r²SCAN+rVV10, 0.35 (39%) in optB88-vdW and 0.16 (18%) in RPBE. On average rev-vdW-DF2 put the 7 from the gas 0.56 eV (77%) too low, the 5 splittings on the surface 0.29 eV (31%) too low and the 3 recombinations 0.28 eV (22%) too high. In rev-vdW-DF2, 29 differences between them of over 0.2 eV (0.87 on average) were 58% off, and 86% had the right sign. So rev-vdW-DF2 missed our pass mark (0.2 eV and 25%, with differences under 50% off and 85% right in sign). RPBE met it. Trends between faces are barely tested. No measured case had a halogen, a precursor or a large ligand, or was on Mo or a silicide.", "That check is of clean faces. Among spectators only two values were checked, water's binding among O on Ru and CO's barrier to burning among O on Rh (with 0.44 of a layer, against the measured 0.5), and the mean absolute error was 0.18 eV (20% of the mean size) in rev-vdW-DF2, 0.33 (37%) in r²SCAN+rVV10, 0.18 (21%) in optB88-vdW and 0.27 (30%) in RPBE. These are too few for a pass.", "A lower arrangement may exist. A fragment that is no step's reactant has seldom had such a start.", "Of 161 random states and tops on covered faces, a search twice as long from another seed found one lower by over 0.1 eV for 29 (18%), by 1.12 eV at most, and only a higher one for 25. It found one for 1 of the 2 that had none.", "In 14 random cases with no spin in the narrower cells, VASP's r²SCAN+rVV10 gave the saddles' heights over their two ends within 0.008 eV of this program's on average (1.0% of their mean size), and 0.04 eV at worst."], "outcome": "The top is a saddle that was converged on DFT's forces, with a negative curvature along its mode. DFT relaxations from its two sides gave the structures before and after it. Those could stop at 0.05 eV/Å, so either may be a shelf and no true minimum.", "top_above_the_reactants_eV": {"covered": {"rev-vdW-DF2": 0.06, "r²SCAN+rVV10": 0.08, "optB88-vdW": 0.07, "RPBE": 0.06, "range": "0.02 eV, of values near zero (0.02 eV without RPBE)"}, "clean": {"rev-vdW-DF2": 0.05, "r²SCAN+rVV10": 0.06, "optB88-vdW": 0.07, "RPBE": 0.07}}, "top_above_the_free_molecule_eV": {"covered": {"rev-vdW-DF2": -0.18, "r²SCAN+rVV10": -0.28, "optB88-vdW": -0.05, "RPBE": 0.65, "range": "0.93 eV, 321% of their mean size (0.23 eV without RPBE)", "signs": "differ, but only by RPBE's"}, "clean": {"rev-vdW-DF2": -0.76, "r²SCAN+rVV10": -0.85, "optB88-vdW": -0.58, "RPBE": -0.13}}, "top_above_the_products_eV": {"covered": {"rev-vdW-DF2": 0.6, "r²SCAN+rVV10": 0.63, "optB88-vdW": 0.58, "RPBE": 0.56, "range": "0.07 eV, 12% of their mean size (0.05 eV without RPBE)"}, "clean": {"rev-vdW-DF2": 0.48, "r²SCAN+rVV10": 0.59, "optB88-vdW": 0.57, "RPBE": 0.46}}, "reaction_energy_eV": {"covered": {"rev-vdW-DF2": -0.54, "r²SCAN+rVV10": -0.55, "optB88-vdW": -0.52, "RPBE": -0.5, "range": "0.05 eV, 9% of their mean size (0.03 eV without RPBE)", "signs": "agree"}, "clean": {"rev-vdW-DF2": -0.43, "r²SCAN+rVV10": -0.53, "optB88-vdW": -0.5, "RPBE": -0.39}}, "rise_of_the_top_from_the_clean_face_eV": {"rev-vdW-DF2": 0.58, "r²SCAN+rVV10": 0.57, "optB88-vdW": 0.53, "RPBE": 0.77, "range": "0.24 eV, 39% of their mean size (0.05 eV without RPBE)", "signs": "agree"}, "entrance": "PET-MAD pressed the molecule through the layer onto the slab and lifted it off in several ways, and DFT relaxed only the highest point of the lowest one or two, with the height of its centre held and springs that keep its bonds from stretching far, which can raise it. A point whose layer then moved by over 0.8 Å is passed over, so the easiest way in may be lower. It lay 6.1 Å from the slab, and at -0.05 eV against the free molecule in rev-vdW-DF2. So no clear barrier over the gas was seen, but the potential may hide one further in. The layer moved by up to 0.3 Å in that relaxation, so a point further in may lie higher.", "rates": {"about": "By transition-state theory, at kT/h over the highest in free energy of the top and the two sides, with no tunnelling, diffusion or count of equivalent paths. Where two fragments meet, a constant is per site, and is to be multiplied by both coverages. The adsorbate's atoms vibrate harmonically on a rigid slab, with imaginary modes and those under 50 cm⁻¹ raised to that, which understates the entropy of what is loosely bound. They leave out the layer's own vibrations and the entropy of its arrangements.", "°C": [200, 300, 400], "forward": {"rev-vdW-DF2_zero_point_change_to_the_top_eV": -0.06, "rev-vdW-DF2_prefactor_over_the_top_at_300_°C_per_s": "9.8e+12", "log10_rate_constant_per_s": {"rev-vdW-DF2": [12.9, 13.0, 13.0], "r²SCAN+rVV10": [12.8, 12.8, 12.9], "optB88-vdW": [12.8, 12.9, 13.0], "RPBE": [12.9, 12.9, 13.0], "range": [0.1, 0.2, 0.1], "range_without_RPBE": [0.1, 0.2, 0.1]}}, "backward": {"rev-vdW-DF2_zero_point_change_to_the_top_eV": 0.02, "rev-vdW-DF2_prefactor_over_the_top_at_300_°C_per_s": "1.1e+13", "log10_rate_constant_per_s": {"rev-vdW-DF2": [6.4, 7.6, 8.5], "r²SCAN+rVV10": [6.1, 7.4, 8.2], "optB88-vdW": [6.6, 7.8, 8.6], "RPBE": [6.8, 7.9, 8.7], "range": [0.7, 0.5, 0.5], "range_without_RPBE": [0.5, 0.4, 0.4]}}, "from_the_gas": {"about": "Of an ideal gas that is trapped at every collision, and then either leaves or takes this step, on 15 sites a nm². It assumes a free way to where the path begins, which may be a ready hole in the layer, so the real chance may be orders of magnitude lower.", "collisions_per_site_and_s_at_10_Pa": [14000.0, 13000.0, 12000.0], "log10_chance_per_collision_if_the_way_in_is_free": {"rev-vdW-DF2": [-1.3, -1.6, -1.8], "r²SCAN+rVV10": [-0.5, -0.8, -1.1], "optB88-vdW": [-2.7, -2.8, -2.8], "RPBE": [-10.2, -8.9, -8.0], "range": [9.7, 8.1, 6.9], "range_without_RPBE": [2.2, 2.0, 1.7]}}}, "in_rev-vdW-DF2": {"apart": {"SiH4*": "Si to 1 Si and 2 Ta; H to 1 Ta (×2)", "H*": "H to 2 Ta", "SiH3*": "Si to 2 Si and 2 Ta; H to 1 Ta (×2)"}, "along_the_path": {"before": {"eV_against_the_top_on_the_structures_mesh": -0.05, "parting_Si1–H3_Å": 1.73, "bonded": "Si to 1 Si and 2 Ta; H to 1 Ta (×2)"}, "top": {"eV_against_the_top_on_the_structures_mesh": 0.0, "parting_Si1–H3_Å": 2.09, "bonded": "Si to 1 Si and 2 Ta; H to 1 Ta (×2)"}, "after": {"eV_against_the_top_on_the_structures_mesh": -0.15, "parting_Si1–H3_Å": 2.7, "bonded": "Si to 1 Si and 2 Ta; H to 1 Si and 1 Ta; H to 1 Ta"}}, "at_the_top": {"bonds_to_the_slab_Å": {"Si1–Ta(s)": [2.58, 2.81], "Si1–Si(s)": [2.61], "H3–Ta(s)": [1.87], "H5–Ta(s)": [1.91]}, "own_bonds_Å": {"Si1–H2": 1.51, "Si1–H4": 1.49, "Si1–H5": 1.7}, "bader_charge_e": -0.67, "bader_charges_e": {"Si1": 1.59, "H2": -0.65, "H3": -0.36, "H4": -0.64, "H5": -0.59}, "work_function_eV": {"the_layer_alone": 3.4, "with_it": 3.55}, "wavenumbers_cm-1": "487i 181 204 311 449 462 529 659 715 953 1191 1476 1529 2075 2172", "to_the_nearest_spectators_Å": ["H4–H(l) 1.82", "H2–H(l) 2.05", "H5–H(l) 2.37"], "structure_Å": "Si1 0.00 0.00 0.94; H2 0.86 0.57 2.03; H3 -0.41 1.96 0.35; H4 -1.21 -0.37 1.74; H5 0.90 -1.44 0.94; Ta(s) -0.21 1.19 -1.34; Ta(s) 1.19 -1.74 -0.92; Si(s) 2.18 0.62 -0.36; H(l) -2.34 -1.28 2.82; H(l) 2.07 2.15 2.56; H(l) 2.70 -2.12 2.33"}}, "notes": ["In RPBE the reactant lies above the free molecule at this structure, so barriers and rates from that state mean little there."], "doubts": ["Some of these results are doubtful; see the notes after them."], "notes_on_the_results": {"doubts": ["In rev-vdW-DF2 2 of 4 starts of SiH4* on the clean face didn't stay as they were. The lowest of those became SiH3* + H*, 0.23 eV above the given state, which may be short-lived.", "H*, with the layer, moves an atom of the slab by about 1.41 Å, so it doesn't simply lie on the face as that was cut.", "SiH3*, with the layer, moves an atom of the slab by about 0.87 Å, so it doesn't simply lie on the face as that was cut."]}, "run_times": ["a search for a fragment's layers with the learned potential PET-MAD (195 atoms): 5,855 s on 16 vCPUs (Intel Xeon).", "anneals by molecular dynamics, and relaxations with a learned potential, and not DFT (141 atoms): 106 s on one shared H100.", "relaxations with a learned potential, and not DFT (141 atoms): 1 s on one shared H100.", "rev-vdW-DF2 relaxation of a slab in our DFT code, 5 runs (141 atoms): 194 to 404 s each on 16 vCPUs (AMD EPYC).", "rev-vdW-DF2 single point on a slab in our DFT code, with a search for lower electronic states, 3 runs (141 to 146 atoms): 39 to 672 s each on 16 vCPUs (AMD EPYC).", "a search for a fragment's poses with the learned potential PET-MAD (92 atoms): 251 s on 16 vCPUs (AMD EPYC).", "a search for a step's saddles with the learned potential PET-MAD, 2 runs (92 to 146 atoms): 328 to 1,141 s each on 16 vCPUs (AMD EPYC, Intel Xeon).", "a search for a fragment's poses among spectators with the learned potential PET-MAD (146 atoms): 1,217 s on 16 vCPUs (Intel Xeon).", "rev-vdW-DF2 search for a saddle and its ends in our DFT code, with the learned potential PET-MAD choosing the steps (146 atoms): 1,223 s on 16 vCPUs (AMD EPYC).", "r²SCAN+rVV10 single point on a slab in our DFT code, with a search for lower electronic states, 2 runs (141 to 146 atoms): 370 to 415 s each on 16 vCPUs (AMD EPYC, Intel Xeon).", "optB88-vdW single point on a slab in our DFT code, with a search for lower electronic states, 2 runs (141 to 146 atoms): 107 to 114 s each on 16 vCPUs (AMD EPYC).", "RPBE single point on a slab in our DFT code, with a search for lower electronic states, 2 runs (141 to 146 atoms): 69 to 116 s each on 16 vCPUs (AMD EPYC).", "rev-vdW-DF2 force constants of an adsorbate by finite differences in our DFT code (146 atoms): 1,621 s on 16 vCPUs (Intel Xeon)."]}